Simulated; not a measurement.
{"formula": "AlNbO4", "space_group": "C2/m", "property": "lattice thermal conductivity", "of": {"temperature_K": 300}, "method": {"name": "the phonons' Boltzmann equation with three-phonon, four-phonon and isotope scattering, and wave-like tunnelling between branches, on forces from r²SCAN", "program": "The DFT code, phono3py 4.13 and FourPhonon 1.3, with our own scripts for the force constants", "known_error": "Our test against measurement left out runs that failed such a check."}, "notes": ["The crystal is taken as perfectly ordered, and any mixing of its elements on one kind of site, as in a solid solution, would usually lower the conductivity, and greatly if their masses differ widely.", "An element's sites are numbered in the order in which the structure lists them.", "Wavevectors q are in the reciprocal axes of the conventional cell.", "The remaining notes are on the crystal's structure and ground state.", "A crystal with this formula and space group has been made, but this one began from another, predicted structure, and needn't have the same arrangement of atoms.", "In a wide-gap oxide of Ti, V, Nb, Ta, Mo or W, the gap in r²SCAN is typically 0 to 15% below the measured edge of absorption, by our tests."], "caution": "Some of these results are doubtful; see the notes after them.", "values": {"conductivity_W_per_m_K": null}, "structure": {"cell": {"a": 12.052, "b": 3.76, "c": 13.015, "beta": 106.65}, "sites": [["Al", "4i", 0.0946, 0, 0.3439], ["Al", "4i", 0.195, 0, 0.1537], ["Nb", "4i", 0.1074, 0, 0.8655], ["Nb", "4i", 0.1979, 0, 0.6347], ["O", "4i", 0.0573, 0, 0.188], ["O", "4i", 0.0621, 0, 0.683], ["O", "4i", 0.1332, 0, 0.0086], ["O", "4i", 0.1379, 0, 0.4924], ["O", "4i", 0.258, 0, 0.3223], ["O", "4i", 0.269, 0, 0.8289], ["O", "4i", 0.3522, 0, 0.1469], ["O", "4i", 0.3693, 0, 0.6525]], "relaxed_in": "r²SCAN", "starting_structure": "a calculated one from the Materials Project"}, "ground_state": {"method": "r²SCAN", "program": "dft", "energy_above_hull_meV_per_atom": 39, "magnetic_order": "none"}, "notes_on_the_results": {"notes": ["The conductivity isn't settled, since the mesh of phonons is too coarse for it.", "The solution itself came to 9.06 W/(m K), as a mean over directions. That and the figures below may be far off, and count as no values. The force constants were fitted to the forces in 70 randomly displaced supercells, with Born charges found by perturbation theory with r²SCAN.", "By direction, the solution came to 7.65 W/(m K) along a, 11.7 along b and 7.67 along c, and its principal values are 7.45, 8.03 and 11.7. The lowest lies 35° from a.", "The heat capacity is 2.48 MJ/(m³ K). In displacements as large as classical thermal motion's, the cubic forces are 13% of the harmonic ones. The strongest bonds set that figure, which says little of a loosely held atom. Over all the modes, most of which carry little heat, the phonons' widths are on average 2.0% of their frequencies. Four-phonon collisions make 5% of the scattering of those that carry the heat.", "Half of the heat is carried by phonons below 70 cm⁻¹, and nine tenths below 177, in a spectrum that reaches 1037. Half is carried by free paths of over 56 nm, in modes that hold 0.62% of the heat capacity. Half is carried by phonons that are faster than 3.7 km/s, and half by those that live longer than 13 ps. These medians follow whichever modes still carry the heat, so more scattering can raise them.", "By frequency, in steps of 50 cm⁻¹ from zero, the shares of the heat are 34, 38, 15, 5, 2 and 2%, with 5% above 300. By branch, counted from the lowest at each wavevector, the first 6 carry 37, 22, 11, 6, 9 and 2%, and the other 66 together 13%.", "These are the 8 modes with the largest shares of the heat on this mesh of 234 wavevectors, each with its number of equivalent wavevectors, its frequency, speed and lifetime, and their joint share: branch 1 at q = (0, 1/13, 0), ×2, 23 cm⁻¹, 3.5 km/s, 220 ps, 5.6%; branch 1 at q = (1/3, 0, 0), ×2, 33 cm⁻¹, 3.1 km/s, 160 ps, 4.8%; branch 1 at q = (0, 0, 1/3), ×2, 33 cm⁻¹, 3.6 km/s, 120 ps, 4.7%; branch 2 at q = (0, 1/13, 0), ×2, 26 cm⁻¹, 3.9 km/s, 140 ps, 4.3%; branch 2 at q = (0, 0, 1/3), ×2, 35 cm⁻¹, 3.7 km/s, 97 ps, 3.9%; branch 1 at q = (0, 1/13, 1/3), ×4, 42 cm⁻¹, 3.6 km/s, 54 ps, 3.4%; branch 1 at q = (1/3, 0, −1/3), ×2, 42 cm⁻¹, 3.7 km/s, 70 ps, 2.9%; branch 3 at q = (1/3, 0, 0), ×2, 78 cm⁻¹, 7.8 km/s, 13 ps, 2.4%. The modes nearest Γ also stand for the longer waves that the mesh misses, so their shares, and those of the lowest frequencies, depend on the mesh.", "It would be 5% higher without four-phonon scattering, the same with one isotope of each element, and 1% higher by relaxation times. Tunnelling between modes gives 7% of it, or 0.59 W/(m K), which is left out of the shares of the heat above. Our own correction for the longest sound waves, which phono3py's mesh samples poorly, gives 18% of the conductivity. In grains of 100 nm, whose walls scatter every phonon, it is 5.15 W/(m K), or 57% as much. That includes 0.60 W/(m K) of tunnelling, which was calculated again with the walls' scattering added to the modes' widths. Of the heat in those grains, tunnelling aside, half is carried below 92 cm⁻¹ and nine tenths below 283, and the lowest three branches carry 53%. With tunnelling, the conductivity within such a grain is 4.36 W/(m K) along a, 7.18 along b and 3.88 along c. Tunnelling isn't calculated again for the mean values without four-phonon scattering and with one isotope of each element, but is held at 0.59 W/(m K).", "By the fitted force constants, the lowest optical mode at Γ is 75 cm⁻¹, with 57% of its kinetic energy on Nb (31% on Nb1 and 27% on Nb2), 28% on O and 15% on Al; and the lowest mode of the waves that double the cell, at q = (0, 0, 1/2), is 47 cm⁻¹, moving the atoms mostly along b, with 54% of its kinetic energy on Nb (38% on Nb1 and 16% on Nb2), 32% on O and 14% on Al. A mode can be low because its atoms are heavy, so these shares needn't show which atom is held most loosely.", "A separate calculation of its harmonic spectrum, by frozen waves, found no imaginary mode at its own wavevectors.", "The remaining notes are on the crystal's structure and ground state.", "The crystal lies 39 meV per atom above another structure of this formula, one from the Materials Project in space group C2/m too but with its atoms arranged differently."]}, "run_times": {"this_property": ["Drawing of randomly displaced supercells: 2 s on 4 vCPUs (Intel Xeon).", "r²SCAN single point, 50 runs: from 5 s (120 atoms, 2 k-points) to 22 s (120 atoms, 6 k-points) on 16 vCPUs, summing to 8.3 min.", "r²SCAN single point, 24 runs: from 13 s to 22 s (both of those: 72 atoms, 4 k-points) on 4 vCPUs (AMD EPYC), summing to 7.1 min.", "r²SCAN DFPT permittivity and Born charges with their ground state (24 atoms, 36 k-points, further k-points of its own for the field's response): 7 s on 16 vCPUs (AMD EPYC).", "phono3py and FourPhonon, phonon Boltzmann transport with three-phonon scattering and randomly sampled four-phonon processes, after a fit of force constants to given forces (24 atoms, 234 three-phonon q-points): 5.6 min on 16 vCPUs (AMD EPYC).", "Together these used 4.2 vCPU-hours."]}}